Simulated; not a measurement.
{"formula": "MgGa2S4", "space_group": "C2/c", "property": "relaxed structure and ground state", "method": {"name": "r²SCAN0", "program": "dft", "in_general": "The crystal is relaxed with density functional theory in a plane-wave PAW code, using r²SCAN0, a hybrid of r²SCAN with a quarter of exact exchange, with spin. DFT starts from a learned potential's guess (PET-MAD or PET-OMat) where that lies near the starting structure, and from the starting structure too where the guess goes far. A few collinear magnetic orders are tried wherever a moment survives, and the relaxation keeps the starting symmetry unless such an order lowers it. All this is at 0 K, for perfectly ordered crystals, without zero-point energy, spin–orbit coupling, a Hubbard U or long-range dispersion forces. Here r²SCAN relaxes each crystal first and searches its magnetic orders. r²SCAN0 then relaxes it again on a coarser k-mesh, and its energy is corrected to the usual mesh by the change that r²SCAN shows between the two. In HSE06, where we tested it, that leaves an error of about 2 meV per atom in an insulator, and up to 20 in a metal. Where both functionals give a crystal no moments and a gap of over 0.15 eV, and r²SCAN shows that the coarser mesh displaces its structure, that is corrected in the same way.", "caveats": ["r²SCAN0 is meant for wide gaps. In our tests, those that it put under 5 eV were 0.8 eV too wide on average."]}, "values": {"volume_Å3_per_atom": 20.83, "density_g_per_cm3": 3.33, "formation_energy_eV_per_atom": -1.157, "band_gap_eV": 4.32, "least_direct_gap_eV": 4.32, "magnetic_order": "none"}, "structure": {"cell": {"a": 12.806, "b": 22.555, "c": 6.387, "beta": 108.49}, "sites": [["Mg", "4e", 0, 0.044, 0.25], ["Mg", "4e", 0, 0.2186, 0.25], ["Mg", "4e", 0, 0.8703, 0.25], ["Ga", "8f", 0.1858, 0.2994, 0.8548], ["Ga", "8f", 0.2102, 0.3748, 0.3836], ["Ga", "8f", 0.2143, 0.4597, 0.8845], ["S", "8f", 0.1067, 0.044, 0.9808], ["S", "8f", 0.1083, 0.1324, 0.481], ["S", "8f", 0.1172, 0.3025, 0.4898], ["S", "8f", 0.1285, 0.2169, 0.996], ["S", "8f", 0.1304, 0.382, 0.0033], ["S", "8f", 0.1386, 0.4593, 0.5026]], "relaxed_in": "r²SCAN0", "starting_structure": "a calculated one from the Materials Project", "before_relaxation": {"space_group": "C2/c", "cell": {"a": 12.826, "b": 22.622, "c": 6.414, "beta": 108.61}, "sites": [["Mg", "4e", 0, 0.0444, 0.25], ["Mg", "4e", 0, 0.2186, 0.25], ["Mg", "4e", 0, 0.8706, 0.25], ["Ga", "8f", 0.1857, 0.2995, 0.855], ["Ga", "8f", 0.2096, 0.3751, 0.3837], ["Ga", "8f", 0.2137, 0.4597, 0.8844], ["S", "8f", 0.1067, 0.0437, 0.9813], ["S", "8f", 0.1083, 0.1322, 0.481], ["S", "8f", 0.1168, 0.3023, 0.4896], ["S", "8f", 0.1277, 0.2167, 0.9953], ["S", "8f", 0.1288, 0.3819, 0.0024], ["S", "8f", 0.1364, 0.4594, 0.5014]]}}, "notes_on_the_results": {"notes": ["Relaxed MgGa₂S₄: space group C2/c, 42 atoms in the primitive cell, 20.83 Å³ per atom, 3.33 g/cm³", "Neighbours: Mg1 has 6 S (2 at 2.51, 2 at 2.59 and 2 at 2.60 Å) [MgS₆ octahedron, angles 80 to 100°]. Mg2 and Mg3 have 6 S at 2.53 to 2.72 Å [MgS₆ octahedron, angles 81 to 96°]. Ga1, Ga2 and Ga3 have 4 S at 2.18 to 2.34 Å [GaS₄ tetrahedron, angles 97 to 118°]. S1 and S2 have 1 Ga at 2.18 to 2.21 Å and 3 Mg at 2.51 to 2.60 Å. S3 has 2 Ga at 2.22 and 2.25 Å (106° apart) and 1 Mg at 2.59 Å. S4 has 2 Ga at 2.29 Å (83° apart) and 2 Mg at 2.65 and 2.72 Å. S5 and S6 have 3 Ga at 2.30 to 2.34 Å. The shortest Ga–Ga distance is 3.03 Å and Mg–Mg 3.73 Å.", "Formation energy: −1.157 eV per atom, from hcp Mg (space group P6_3/mmc), α-Ga (space group Cmce) and orthorhombic S₈ (space group Fddd).", "Magnetism: no moments.", "r²SCAN had relaxed the crystal to 21.06 Å³ per atom.", "Band gap (r²SCAN0): 4.32 eV, direct, at Γ. On this structure r²SCAN's gap is 2.72 eV, and direct. r²SCAN0 is meant for wide gaps. In our tests, those that it put under 5 eV were 0.8 eV too wide on average."]}, "run_times": {"this_calculation": ["The learned potential PET-MAD, first guess at the structure, which DFT may not use (42 atoms): 14 s on 4 vCPUs (AMD EPYC).", "r²SCAN single point, 3 runs (42 atoms): from 12 s to 18 s (both of those: 45 k-points) on 16 vCPUs (AMD EPYC), summing to 48 s.", "r²SCAN single point (42 atoms, 9 k-points): 14 s on 4 vCPUs (Intel Xeon).", "r²SCAN relaxation (42 atoms, 12 k-points, 5 steps): 14 s on 16 vCPUs (AMD EPYC).", "r²SCAN0 relaxation (42 atoms, 9 k-points, 5 steps): 79 s on 32 vCPUs (AMD EPYC).", "r²SCAN single point with band energies, 2 runs (42 atoms, 12 k-points): 12 s (bands at 6 k-points) and 28 s (bands at 58 k-points) on 16 vCPUs (AMD EPYC).", "r²SCAN0 single point with band energies (42 atoms, 10 k-points, bands at 2 k-points): 2.4 min on 32 vCPUs (Intel Xeon).", "Together these used 2.5 vCPU-hours."]}}